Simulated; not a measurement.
{"formula": "LaNbO4", "space_group": "I4_1/amd", "property": "relaxed structure and formation energy", "method": {"name": "r²SCAN", "program": "dft", "known_error": "On oxides and halides in our tests, it missed measured formation enthalpies by 0.07 eV per atom and volumes by 1% on average. Its competing phases and elements may have used any of our builds. Put on one zero, their energies agreed within 0.13 meV per atom in nine of ten, but about one magnetic run in fifty ended in another state."}, "notes": ["A learned potential took the relaxation's first steps, and DFT finished it. No distortion of lower symmetry was looked for, except any that an order of spins or orbitals brings, so the crystal may be unstable against one.", "The hull is built from a list of measured and predicted phases of these elements, in the same method. Most of those were relaxed by a learned potential and then loosely by DFT, which in a few left the potential's cell as it was.", "In our tests the cohesive energies of 22 transition metals missed by 0.4 eV per atom on average, and a compound carries its elements' errors in proportion.", "The formation energy is relative to double hcp La, bcc Nb and O₂ molecules.", "In a wide-gap oxide of Ti, V, Nb, Ta, Mo or W, the gap in r²SCAN is typically 0 to 15% below the measured edge of absorption, by our tests."], "structure": {"origin_choice": 2, "cell": {"a": 7.589, "c": 6.881}, "sites": [["La", "4a", 0, 0.75, 0.125], ["Nb", "4b", 0, 0.25, 0.375], ["O", "16h", 0, 0.0657, 0.1996]], "relaxed_in": "r²SCAN", "before_relaxation": {"source": "a calculated one from the Alexandria database", "space_group": "I4_1/amd", "origin_choice": 2, "cell": {"a": 7.646, "c": 6.927}, "sites": [["La", "4a", 0, 0.75, 0.125], ["Nb", "4b", 0, 0.25, 0.375], ["O", "16h", 0, 0.0641, 0.1983]]}}, "values": {"formation_energy_eV_per_atom": -3.348, "energy_above_hull_meV_per_atom": 77, "cohesive_energy_eV_per_atom": 6.97, "band_gap_eV": 4.7, "gap_is_direct": false, "least_direct_gap_eV": 4.79, "density_g_per_cm3": 4.96, "volume_Å3_per_atom": 16.51, "magnetic_order": "none", "dimensions_of_bonding": 3, "is_polar": false, "nearest_neighbours_Å": {"Nb–O": 1.85, "La–O": 2.45}, "neighbours": {"La": "8 O (4 at 2.45 and 4 at 2.64 Å)", "Nb": "4 O at 1.85 Å [NbO₄ tetrahedron, angles 98 to 115°]", "O": "1 Nb at 1.85 Å and 2 La at 2.45 and 2.64 Å"}, "shortest_distances_of_other_pairs_Å": {"La–Nb": 3.44}, "lowest_mixture_of_other_formulas": [{"formula": "LaNb3O9", "space_group": "P2_1/m", "share_of_atoms": 0.542, "formation_energy_eV_per_atom": -3.14, "structure_is_from": "Alexandria"}, {"formula": "La3NbO7", "space_group": "Pnma", "share_of_atoms": 0.458, "formation_energy_eV_per_atom": -3.578, "structure_is_from": "the Materials Project"}], "energy_above_that_mixture_meV_per_atom": -7}, "measured": ["Measured on LaNbO4 (monoclinic fergusonite, C2/c): band gap 4.35 eV (powder, UV-vis diffuse reflectance).", "Measured on LaNbO4 (monoclinic, C2/c): density 5.906 g/cm³ (powder, X-ray density, XRD unit cell).", "Measured on LaNbO4 (C2/c): volume 13.95 Å³/atom (diffraction).", "Measured on LaNbO4 (C2/c): volume 13.85 Å³/atom (diffraction)."], "notes_on_the_results": {"notes": ["Through its 8 O, La shares edges with 4 La and 2 Nb, and corners with 4 Nb. Through its 4 O, Nb shares edges with 2 La, and corners with 4 La.", "The crystal lies 77 meV per atom above another structure of this formula, a measured one (COD 1525401) in space group C2/c. That structure has a formation energy of −3.424 eV per atom and 13.9 Å³ per atom, and is listed with 12 atoms in its primitive cell. On its own mesh of k-points, that structure's gap is 4.2 eV in r²SCAN.", "No moments survive from a start with parallel spins.", "The band gap is indirect, from the zone-boundary point k = (0.5, 0, 0.5) to Γ. The least direct gap lies at Γ. Here k is in the reciprocal axes of the conventional cell."]}, "run_times": {"relaxation_and_ground_state": ["The learned potential PET-MAD, first guess at the structure, which DFT may not use (12 atoms): 13 s on 4 vCPUs (AMD EPYC).", "r²SCAN single point, 2 runs (12 atoms): 9 s (45 k-points, spin-polarised) and 10 s (192 k-points) on 4 vCPUs (AMD EPYC).", "r²SCAN relaxation (12 atoms, 45 k-points, 6 steps): 10 s on 4 vCPUs (AMD EPYC).", "r²SCAN single point with band energies, 2 runs (12 atoms, 45 k-points): 6 s (bands at 8 k-points) and 10 s (bands at 37 k-points) on 4 vCPUs (AMD EPYC).", "Together these used 3.9 vCPU-minutes."]}}